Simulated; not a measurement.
{"formula": "Hf3Ni3Sb4", "space_group": "I-43d", "property": "electric field gradients and quadrupole couplings", "method": {"name": "r²SCAN", "program": "our DFT code", "known_error": "In our tests on 74 crystals, 83 quadrupole couplings of various elements lay typically 10% from the measured ones, and within 25% four times in five, though small ones can be far off."}, "notes": ["The gradients are for atoms at rest. Vzz is the tensor's principal value of largest size. A coupling is the size of eQVzz/h, for the isotope's tabulated quadrupole moment Q (Stone, IAEA, INDC(NDS)-0833, 2021).", "Spin–orbit coupling is left out, which can move the gradients at and beside Hf and Sb. In our tests it moved some heavy elements' by next to nothing, and Bi's in Bi₂Se₃ by over half.", "The gradient at Ni is less sure than the known error says. In our repeats of gradients over 0.3 × 10²¹ V/m² that passed our other checks, our DFT code's and VASP's sizes differed by over a quarter at 17 of 48 sites of Ni and 12 of 44 of Ir, against 4% of all others."], "caution": "The crystal's structure or ground state is in some doubt; see the notes after the results.", "values": {"sites": {"Hf": {"Vzz_1e21_V_per_m2": 11.0, "asymmetry": 0.0, "isotope": "177Hf", "quadrupole_coupling_size_MHz": 896, "highest_NQR_line_MHz": 192}, "Ni": {"Vzz_1e21_V_per_m2": 1.84, "asymmetry": 0.0, "isotope": "61Ni", "quadrupole_coupling_size_MHz": 7.22, "highest_NQR_line_MHz": 3.61}, "Sb": {"Vzz_1e21_V_per_m2": -10.7, "asymmetry": 0.0, "Vzz_axis": "along ⟨111⟩", "isotope": "121Sb", "quadrupole_coupling_size_MHz": 140, "highest_NQR_line_MHz": 42.1}}}, "structure": {"cell": {"a": 9.045}, "sites": [["Hf", "12a", 0.375, 0, 0.25], ["Ni", "12b", 0.875, 0, 0.25], ["Sb", "16c", 0.0818, 0.0818, 0.0818]], "relaxed_in": "r²SCAN", "starting_structure": "a calculated one from the Materials Project"}, "ground_state": {"method": "r²SCAN", "program": "our DFT code", "energy_above_hull_meV_per_atom": 47, "magnetic_order": "none"}, "notes_on_the_results": {"notes": ["Among the atoms of Sb, Vzz lies along 4 different directions.", "By Löwdin's projections, Sb's p orbital along the axis of Vzz holds 1.31 electrons, and the two across it 1.20 each on average. These counts move charge from anions to cations, so they compare only between sites with like neighbours, and to about 0.03 electron. In our tests an imbalance of under 0.2 electron followed the gradient poorly.", "The remaining notes are on the crystal's structure and ground state.", "Without spin–orbit coupling, a narrow gap in r²SCAN of a compound of Sb, Te, Hg or Tl can be too wide as well as too narrow."]}, "run_times": {"this_property": ["Our DFT code, r²SCAN single point with electric field gradients (20 atoms, 5×5×5 k-mesh): 73 s on 4 vCPUs (Intel Xeon).", "Our DFT code, r²SCAN single point (20 atoms, 5×5×5 k-mesh): 54 s on 4 vCPUs (Intel Xeon).", "Together these used 8.5 vCPU-minutes."]}}